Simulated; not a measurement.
{"formula": "La2Cu2O5", "space_group": "C2/m", "property": "band gap", "method": {"name": "HSE06, without phonons or spin–orbit coupling", "program": "dft", "known_error": "In our tests on nine magnetic oxides of copper, HSE06's gap was always wider than the measured one, by 1.4 eV on average."}, "notes": ["Whether the gap is direct is judged in the zone of the magnetic cell, which is twice as large as the crystal's primitive cell and folds its bands.", "Excitations within a partly filled d shell can absorb light far below this gap.", "The remaining notes are on the crystal's structure and ground state.", "r²SCAN can choose the wrong magnetic order, or give one to a crystal that really has none."], "caution": "The crystal's structure or ground state is in some doubt; see the notes after the results.", "structure": {"cell": {"a": 13.105, "b": 4.032, "c": 5.105, "beta": 110.34}, "sites": [["La", "4i", 0.3811, 0, 0.6791], ["Cu", "4i", 0.0955, 0, 0.7923], ["O", "2a", 0, 0, 0], ["O", "4i", 0.185, 0, 0.5765], ["O", "4i", 0.4123, 0, 0.2077]], "relaxed_in": "r²SCAN", "starting_structure": "a calculated one from the Alexandria database"}, "values": {"band_gap_eV": 2.95, "gap_type": "indirect", "least_direct_gap_eV": 3.26, "sizes_of_the_largest_moments_within_atomic_spheres_μB": {"Cu": 0.65}}, "ground_state": {"method": "r²SCAN", "program": "dft", "energy_above_hull_meV_per_atom": 26, "band_gap_eV": 0.97, "magnetic_order": "antiferromagnetic"}, "notes_on_the_results": {"notes": ["The remaining notes are on the crystal's structure and ground state.", "Another structure of this formula, a measured one (COD 2005541) in space group Pbam, lies 10 meV per atom below the crystal."]}, "run_times": {"this_property": ["HSE06 single point with band energies (18 atoms, 36 k-points, bands at 13 k-points, spin-polarised): 85 s on 16 vCPUs (AMD EPYC)."]}}